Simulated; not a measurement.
{"formula": "FeGeOTe", "space_group": "Pbcm", "property": "magnetic ordering temperature, exchange couplings and magnons", "method": {"name": "r²SCAN linear response, with a classical Monte Carlo", "program": "The DFT code and UppASD 6.0.2"}, "notes": ["These values belong to the calculated collinear order, which may well not be the real one, and another order would have others.", "The spins are turned slightly, with all the electrons free to relax, and the energy is mapped on E = −Σ J e·e over pairs of unit vectors, so a positive J favours parallel spins.", "The magnons are from linear spin-wave theory without anisotropy.", "The Curie–Weiss temperature is much rougher than an ordering temperature, and can have the wrong sign where couplings compete.", "A coupling's neighbours are the number of such pairs that an atom of its first site has, on average.", "With the same couplings, quantum spins S would have mean-field and Curie–Weiss temperatures (S + 1)/S times as large as these classical ones.", "The values leave out spin–orbit coupling.", "The remaining notes are on the crystal's structure and ground state.", "The crystal's relaxation began in space group Pca2_1 with 16 atoms in the primitive cell, and ended within 0.03 Å of the higher symmetry of space group Pbcm.", "Without a U, the gap in r²SCAN+rVV10 of a compound with moments on an open d shell can be several times too narrow.", "r²SCAN+rVV10 can choose the wrong magnetic order, or give one to a crystal that really has none."], "caution": "Some of these results are doubtful; see the notes after them.", "values": {"neel_temperature_K": 158, "mean_field_temperature_K": 268, "curie_weiss_temperature_K": -133, "model_keeps_the_order": true, "magnon_bandwidth_meV": 50, "fastest_magnon_speed_km_per_s": 12, "slowest_magnon_speed_km_per_s": 4.0, "mean_spins_with_what_they_induce_μB": {"Fe": 3.93}, "chief_couplings": [{"pair": "Fe–Fe", "distance_Å": 2.88, "neighbours": 2, "spins": "opposed", "J_meV": -11.7}, {"pair": "Fe–Fe", "distance_Å": 3.03, "neighbours": 2, "spins": "parallel", "J_meV": 11.8}, {"pair": "Fe–Fe", "distance_Å": 4.18, "neighbours": 4, "spins": "opposed", "J_meV": -5.9}, {"pair": "Fe–Fe", "distance_Å": 5.87, "neighbours": 2, "spins": "parallel", "J_meV": -0.6}, {"pair": "Fe–Fe", "distance_Å": 6.51, "neighbours": 2, "spins": "parallel", "J_meV": -1.5}, {"pair": "Fe–Fe", "distance_Å": 6.51, "neighbours": 2, "spins": "parallel", "J_meV": -0.3}, {"pair": "Fe–Fe", "distance_Å": 8.22, "neighbours": 2, "spins": "parallel", "J_meV": -0.7}, {"pair": "Fe–Fe", "distance_Å": 8.22, "neighbours": 2, "spins": "parallel", "J_meV": 0.4}, {"pair": "Fe–Fe", "distance_Å": 8.64, "neighbours": 2, "spins": "opposed", "J_meV": -1.4}, {"pair": "Fe–Fe", "distance_Å": 9.16, "neighbours": 8, "spins": "opposed", "J_meV": -0.29}]}, "structure": {"cell": {"a": 8.702, "b": 5.865, "c": 5.762}, "sites": [["Fe", "4c", 0.0437, 0.25, 0], ["Ge", "4d", 0.2893, 0.5616, 0.25], ["O", "4d", 0.0604, 0.5595, 0.25], ["Te", "4d", 0.3092, 0.0365, 0.25]], "relaxed_in": "r²SCAN+rVV10", "starting_structure": "a calculated one from the Open Quantum Materials Database"}, "ground_state": {"method": "r²SCAN+rVV10", "program": "dft", "energy_above_hull_meV_per_atom": 275, "magnetic_order": "antiferromagnetic"}, "notes_on_the_results": {"notes": ["In this calculation it is an insulator, with a gap of 0.30 eV. That is judged on a k-mesh, between whose points so narrow a gap may close.", "All of one atom's couplings add up to: Fe +69.3 meV. In such a sum each counts as positive where it favours this order. The model fades them out between 7 and 14 Å, and each sum is of the faded ones, though the chief couplings are given whole. In the model, parallel spins lie 52 meV per spin above this order, with the structure held.", "In the model this order is stable against every small turn, so no spiral, canting or other order lies lower.", "In one direction its order has next to no stiffness, since its layers or chains are hardly coupled or since couplings cancel, and a lone layer or chain of such spins never quite orders. So the Monte Carlo's figure is only an estimate: the temperature at which the order spreads across the finite sample that was simulated, or across one of its layers. Whether and where the real crystal orders would depend on its anisotropy and on quantum fluctuations, which are left out.", "The response is on a k-mesh of 96 points, with a smearing of 0.05 eV.", "For Cr, Mn, Fe and Ni, r²SCAN's couplings are usually too strong (judging by Alaei et al., arXiv:2504.15764). Classical spins order too low, which partly hides that in the temperature.", "The remaining notes are on the crystal's structure and ground state.", "Started from a learned potential's guess instead, DFT relaxes the crystal into another form, with space group Pca2_1 and 19.49 Å³ per atom, which is 55 meV per atom lower, and which the energy above the hull doesn't count.", "Another structure of this formula, one from OQMD in space group Pnma, lies 41 meV per atom below the crystal."]}, "run_times": {"this_property": ["r²SCAN single point (16 atoms, 75 k-points, spin-polarised, light settings): 11 s on 16 vCPUs (Intel Xeon).", "r²SCAN single point with exchange couplings (16 atoms, 96 k-points, spin-polarised): 9.2 min on 16 vCPUs (Intel Xeon).", "UppASD, classical Heisenberg Monte Carlo temperature scan with the model's ground state and spin waves (4 spins and 308 couplings per cell, supercells of some thousands of spins): 2.7 min on 2 vCPUs (AMD EPYC).", "Together these used 2.6 vCPU-hours."]}}